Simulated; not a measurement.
{"title": "NH₂* → NH₂(g), at a surface C atom at a step's edge on otherwise H-covered 4H-SiC(0001) with bilayer steps", "sort": "desorption of a radical", "process": "epitaxy on 4H-SiC from the vapour, or its doping, pretreatment or contamination", "equation": "NH₂* → NH₂(g)", "surface": "H-covered 4H-SiC(0001) with bilayer steps: the face that ends in Si, with a strip of the top bilayer, four zigzag chains wide, that runs along ⟨11-20⟩ and repeats every eight. The slab is two atomic layers thinner between the strips. The site is at the edge that ends in atoms with one dangling bond each. At the other edge, a top atom of Si is bonded to the lower terrace, and one of C bears two H. The terraces are far narrower than an off-axis wafer's, and only one of the polytype's two sorts of bilayer is on top. Each dangling bond bears H, except at the reacting site. The site is two neighbouring atoms of a step's edge (C and C), of which the first bears NH₂ and the second H. The step takes place at the first of those two atoms. In the equation, * marks a group on the surface.", "series": [{"series": "desorption of a radical, as the face changes (reaction: NH₂* → NH₂(g); crystal: 4H-SiC; cover of the other sites: H; other atom's group: H)", "what_changes": "the face", "here": "(0001) with bilayer steps, at a surface C atom at a step's edge"}, {"series": "desorption of a radical, as the reaction changes (crystal: 4H-SiC; face: (0001) with bilayer steps; cover of the other sites: H; other atom's group: H; at a surface C atom at a step's edge)", "what_changes": "the reaction", "here": "NH₂* → NH₂(g)"}], "method": {"slab": "The slab has 6 atomic layers, and was built at the bulk's r²SCAN+rVV10 lattice constants. Its lowest two layers are held, as is the underside's ending of H. The top's reconstruction and cover were chosen, and weren't tested against others. For this record DFT relaxed all but the 96 held atoms of the slab's 226 (Si₈₀C₈₀H₆₅N), in a periodic cell of 12.30 by 21.30 Å at 90° (2.62 nm²) that is 20 Å high.", "dft": "Plane-wave PAW DFT in our DFT code, with a cutoff of 510 eV (around which the plane waves fade out), the single k-point (0.25, 0.25), Gaussian smearing of 0.02 eV and a dipole correction. Each gas is one molecule in a box, at the same cutoff. Structures were converged on r²SCAN+rVV10's own forces, to 0.03 eV/Å unless a doubt says otherwise, by our optimiser, in which a learned potential only chooses the next point. Each energy is then a single point with a search for lower electronic states, magnetic ones included. The values in HSE06-D3(BJ), rev-vdW-DF2, RPBE and ωB97M-V are such single points on r²SCAN+rVV10's structures, and not those methods' own minima or saddles. RPBE has no dispersion term, so can put a state that dispersion binds, as it does a large adsorbed molecule, far too high.", "search": "Where a state's sites or forms were searched, that was done with the potential PET-MAD (PET-MAD-S 1.6, learned from r²SCAN without spin), with D3(BJ) added. DFT relaxed the lowest few, and its lowest is given, passing over any that were seen to have split or swapped atoms. A lower form may exist."}, "known_errors": ["Too few measurements were found to check this sort of step. Against the measured barrier to methyl's desorption from GaAs(001), whose face and coverage needn't be ours, r²SCAN+rVV10 was 0.37 eV too low (19% of its size). On the same structures the error was 0.26 eV (13%) in HSE06-D3(BJ), 0.36 eV (18%) in rev-vdW-DF2, 0.74 eV (38%) in RPBE.", "On our structures, mostly of non-metals, VASP's single points repeated 133 of r²SCAN+rVV10's barriers to 0.008 eV on average (1% of their mean size), and 159 reaction energies to 0.012 eV (1%). A finer k-mesh moved such values by under 0.01 eV on average (under 1%), and by 0.17 eV at most.", "Energies are electronic ones, extrapolated to no smearing, with no zero-point, thermal or entropy terms and no spin–orbit coupling. They hold for this slab and coverage, and the slab's size wasn't varied for this case."], "values": [{"quantity": "desorption energy", "definition": "The energy that it takes to break the C–N bond and carry the radical to the gas, with the surface relaxed before and after. No path between the two was calculated.", "eV": {"r²SCAN+rVV10": 3.01, "HSE06-D3(BJ)": 3.26, "rev-vdW-DF2": 3.31, "RPBE": 2.63, "ωB97M-V": 3.38}, "agreement": "The slab's 4 methods with dispersion agree on the sign, and span 0.37 eV, or 12% of r²SCAN+rVV10's value. RPBE, without dispersion, has the same sign as r²SCAN+rVV10."}], "states": {"about": "All of these are r²SCAN+rVV10's, unless a key names another method. An atom's number is its place in the cell, and a bonded neighbour is any atom within about 1.3 times the sum of the covalent radii, which at a saddle can be a mere contact. Bader's charges are left out where their basins were doubtful, and on a slab with covalent bonds between like atoms, where their signs can mislead. Löwdin's are on another scale, and are too positive by the electrons that their orbitals miss, as their mean shows. Atoms' moments are Hirshfeld's. A slab's gap and edges are those of the whole thin slab at its k-points, surface states and underside included, so they aren't the material's own. Those points omit Γ, so they can overstate even the slab's gap, and serve only to compare states. Where a molecule has no bound empty level, its LUMO is a state of its box. The dipole is the whole cell's, and is positive where its positive end is on top.", "each": [{"state": "the surface before", "formula": "Si₈₀C₈₀H₆₅N", "forms_relaxed_by_dft": 2, "bonded_neighbours_Å": {"C30": "N224 1.49, Si15 1.88, Si14 1.88, Si46 1.91", "N224": "H226 1.01, H225 1.01, C30 1.49"}, "loewdin_charges_e": {"C30": -0.61, "N224": -0.58, "mean of all atoms": 0.04}, "gap_eV": {"r²SCAN+rVV10": 3.21, "HSE06-D3(BJ)": 3.98}, "band_edges_from_the_vacuum_eV": {"r²SCAN+rVV10": {"highest_filled": -5.86, "lowest_empty": -2.65}, "HSE06-D3(BJ)": {"highest_filled": -6.4, "lowest_empty": -2.41}}, "dipole_e_Å": -2.5, "positions_Å": "Si14 3.08 8.72 12.77; Si15 6.15 8.72 12.77; C30 4.61 9.64 12.18; Si46 4.62 9.75 10.27; N224 4.60 10.89 12.99; H225 5.45 11.43 12.87; H226 3.85 11.51 12.72"}, {"state": "the surface after", "formula": "Si₈₀C₈₀H₆₃", "forms_relaxed_by_dft": 2, "bonded_neighbours_Å": {"C30": "Si15 1.85, Si14 1.85, Si46 1.85"}, "loewdin_charges_e": {"C30": -0.78, "mean of all atoms": 0.04}, "moments_muB": {"cell": 1.0, "C30": 0.61}, "gap_eV": {"r²SCAN+rVV10": 1.69, "HSE06-D3(BJ)": 2.38}, "band_edges_from_the_vacuum_eV": {"r²SCAN+rVV10": {"highest_filled": -5.94, "lowest_empty": -4.25}, "HSE06-D3(BJ)": {"highest_filled": -6.32, "lowest_empty": -3.94}}, "dipole_e_Å": -2.4, "positions_Å": "Si14 3.06 8.78 12.76; Si15 6.16 8.78 12.76; C30 4.61 9.50 12.06; Si46 4.61 9.75 10.23"}, {"state": "NH₂ in the gas", "formula": "NH₂", "bonded_neighbours_Å": {"N1": "H3 1.03, H2 1.03"}, "loewdin_charges_e": {"N1": -0.52, "mean of all atoms": 0.04}, "moments_muB": {"molecule": 1.0, "N1": 0.9}, "homo_lumo_gap_eV": {"r²SCAN+rVV10": 3.94, "HSE06-D3(BJ)": 5.17}}]}, "run_times": ["relaxations with the learned potential PET-MAD and D3(BJ), 2 runs (223 to 226 atoms): 38 to 63 s each on 8 vCPUs (AMD EPYC).", "r²SCAN+rVV10 relaxation in our DFT code, with the learned potential PET-MAD choosing the steps, 4 runs (223 to 226 atoms): 116 to 342 s each on 16 vCPUs (AMD EPYC, Intel Xeon).", "r²SCAN+rVV10 single point in our DFT code, with a search for lower electronic states, 4 runs (223 to 226 atoms): 142 to 197 s each on 16 vCPUs (AMD EPYC).", "rev-vdW-DF2 single point in our DFT code, with a search for lower electronic states, 2 runs (223 to 226 atoms): 142 to 145 s each on 16 vCPUs (AMD EPYC).", "RPBE single point in our DFT code, with a search for lower electronic states, 2 runs (223 to 226 atoms): 109 to 127 s each on 16 vCPUs (AMD EPYC).", "HSE06-D3(BJ) single point in our DFT code, with a search for lower electronic states, 2 runs (223 to 226 atoms): 21 to 25 s each on one H200.", "ωB97M-V single point in our DFT code, with a search for lower electronic states, 2 runs (223 to 226 atoms): 84 to 89 s each on one H200.", "r²SCAN+rVV10 relaxation of a molecule in our DFT code, with the learned potential PET-MAD choosing the steps (3 atoms): 79 s on 8 vCPUs (Intel Xeon).", "r²SCAN+rVV10 single point of a molecule in our DFT code, with a search for lower electronic states (3 atoms): 37 s on 8 vCPUs (Intel Xeon).", "rev-vdW-DF2 single point of a molecule in our DFT code, with a search for lower electronic states (3 atoms): 15 s on 8 vCPUs (AMD EPYC).", "RPBE single point of a molecule in our DFT code, with a search for lower electronic states (3 atoms): 31 s on 8 vCPUs (Intel Xeon).", "HSE06-D3(BJ) single point of a molecule in our DFT code, with a search for lower electronic states (3 atoms): 20 s on 8 vCPUs (Intel Xeon).", "ωB97M-V single point of a molecule in our DFT code, with a search for lower electronic states (3 atoms): 83 s on 8 vCPUs (Intel Xeon)."]}